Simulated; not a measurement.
{"formula": "AgBiOS", "space_group": "Pcca", "property": "Bader charges", "method": {"name": "r²SCAN, with Bader's analysis of the density", "program": "our DFT code", "known_error": "In our tests on over 100 crystals, our DFT code's and VASP's mean charges of an element differed by 0.01 e in the median, and by about 0.3 e at most, in perchlorates, where our DFT code's match a calculation with all the electrons."}, "notes": ["A Bader charge is not an oxidation state: in a salt it's usually smaller, and in an alloy it also counts how the atoms share the space.", "Our own script averages the atoms' charges, and gives any maximum of the density on a bond between two like atoms of a non-metal or metalloid to those atoms.", "The values leave out spin–orbit coupling.", "The remaining notes are on the crystal's structure and ground state.", "r²SCAN puts Cu's and Ag's filled d levels too high, so such a compound's gap is typically 0.6 to 1.1 eV too narrow, and can close.", "With spin–orbit coupling a gap in r²SCAN is usually too narrow, so it needn't be nearer the real one than the gap without."], "structure": {"cell": {"a": 5.507, "b": 9.437, "c": 5.583}, "sites": [["Ag", "4d", 0.25, 0, 0.1325], ["Bi", "4c", 0, 0.3672, 0.25], ["O", "4e", 0.25, 0.5, 0.0015], ["S", "4c", 0, 0.7933, 0.25]], "relaxed_in": "r²SCAN", "starting_structure": "a calculated one from the Open Quantum Materials Database"}, "values": {"mean_charges_e": {"Ag": 0.32, "Bi": 1.83, "O": -1.24, "S": -0.91}, "mean_basin_volumes_Å3": {"Ag": 18.1, "Bi": 18.7, "O": 12.2, "S": 23.5}}, "ground_state": {"method": "r²SCAN", "program": "our DFT code", "energy_above_hull_meV_per_atom": 0, "magnetic_order": "none"}, "notes_on_the_results": {"notes": ["The remaining notes are on the crystal's structure and ground state.", "The crystal's relaxation began in space group P2_1 with 16 atoms in the primitive cell, and ended within 0.03 Å of the higher symmetry of space group Pcca."]}, "run_times": {"this_property": ["Our DFT code, r²SCAN single point with Bader charges (16 atoms, 128 k-points): 10 s on 16 vCPUs (AMD EPYC)."]}}